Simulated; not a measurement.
{"formula": "BaSr2PbBr8", "space_group": "Pmmm", "property": "spin–orbit splittings at the band edges", "method": {"name": "r²SCAN with spin–orbit coupling", "program": "dft", "known_error": "In our tests on 11 semiconductors with no atom heavier than tellurium, r²SCAN's split-off energies were typically 5% under the measured ones (in Carrier and Wei, arXiv:cond-mat/0403409), while its gaps are usually too narrow, and its spin splittings have had only one test against measurement (Sakano et al., arXiv:1205.3005)."}, "notes": ["The bands, and so the gap, were made self-consistent with spin–orbit coupling, with no atom moved.", "The crystal has an inversion, which with time reversal keeps every level twofold, so no band's spins are split.", "The ground state's gap with the coupling is from another run, whose band edges were sought in another way.", "Coordinates of k are in the reciprocal axes of the conventional cell.", "The remaining notes are on the crystal's structure and ground state.", "Without spin–orbit coupling, the gap in r²SCAN+rVV10 of a halide of Tl or Pb is typically about 10% too narrow.", "With spin–orbit coupling a gap in r²SCAN+rVV10 is usually too narrow, so it needn't be nearer the real one than the gap without."], "structure": {"cell": {"a": 5.266, "b": 7.43, "c": 10.443}, "sites": [["Ba", "1a", 0, 0, 0], ["Sr", "2t", 0.5, 0.5, 0.2551], ["Pb", "1c", 0, 0, 0.5], ["Br", "2o", 0.5, 0.2605, 0], ["Br", "2p", 0.5, 0.2461, 0.5], ["Br", "4u", 0, 0.2549, 0.258]], "relaxed_in": "r²SCAN+rVV10", "starting_structure": "a calculated one from the Alexandria database"}, "values": {"r²SCAN_gap_without_the_coupling_eV": 4.02, "r²SCAN_gap_with_the_coupling_eV": 3.18, "valence_top_at": "zone-boundary point k = (0.5, 0, 0)", "conduction_bottom_at": "zone-boundary point k = (0, 0, 0.5)", "valence_spin_splitting_meV": 0, "valence_spin_splitting_coefficient_α_eV_Å": 0, "conduction_spin_splitting_meV": 0, "conduction_spin_splitting_coefficient_α_eV_Å": 0}, "ground_state": {"method": "r²SCAN+rVV10", "program": "dft", "energy_above_hull_meV_per_atom": 33, "magnetic_order": "none"}, "notes_on_the_results": {"notes": ["Without the coupling, the conduction edge at the zone-boundary point k = (0, 0.5, 0) has three levels within 894 meV. With it, the second pair of levels there lies 1.41 eV higher than the first, and the third 1.93 eV higher. The closest fit to one threefold level has a split-off energy of 1.52 eV. That doesn't count as a value, since levels so far apart may be unrelated, and fit by chance.", "Without the coupling, the valence edge isn't a threefold level that lies clear of the other bands, so it gets no split-off energy.", "The remaining notes are on the crystal's structure and ground state.", "The crystal's relaxation began in space group P2/m with 12 atoms in the primitive cell, and ended within 0.03 Å of the higher symmetry of space group Pmmm."]}, "run_times": {"this_property": ["r²SCAN single point, 2 runs (12 atoms): 10 s (24 k-points) and 23 s (96 k-points) on 4 vCPUs (Intel Xeon).", "r²SCAN single point with band energies, 2 runs (12 atoms, 24 k-points): 10 s (bands at 41 k-points) and 17 s (bands at 68 k-points) on 16 vCPUs (Intel Xeon).", "r²SCAN+SOC single point with band energies (12 atoms, 24 k-points, with a search for the band edges over many further k-points): 18 s on 16 vCPUs (AMD EPYC).", "Together these used 14 vCPU-minutes."]}}